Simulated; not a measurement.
{"formula": "Ca2SiS4", "space_group": "Pnma", "property": "point defect", "of": {"defect": "Si on S's site", "site": ["S", "8d", 0.167, 0.5438, 0.2688]}, "method": {"name": "HSE06 supercell at one k-point, with the atoms held where r²SCAN left them after a search in PBEsol, and corrected for its size", "program": "VASP 6.6.1, with our DFT code for the band gap and the permittivities, and pydefect 0.10.1 for the correction"}, "notes": ["The remaining notes are on the crystal's structure and ground state.", "The gap in r²SCAN is typically 20 to 30% too narrow, by our tests."], "caution": "Some of these results are doubtful; see the notes after them.", "structure": {"cell": {"a": 13.585, "b": 8.19, "c": 6.218}, "sites": [["Ca", "4a", 0, 0, 0], ["Ca", "4c", 0.227, 0.25, 0.4828], ["Si", "4c", 0.4067, 0.25, 0.9055], ["S", "4c", 0.0532, 0.25, 0.7223], ["S", "4c", 0.4074, 0.25, 0.2455], ["S", "8d", 0.167, 0.5438, 0.2688]], "relaxed_in": "r²SCAN", "starting_structure": "a calculated one from the Materials Project"}, "values": {"host_band_gap_eV": 4.25, "stable_charges": [4, 2, 1, 0, -1, -2], "further_charges_may_be_stable": true, "transition_levels": [{"charges": "+4/+2", "above_valence_band_eV": 0.89, "below_conduction_band_eV": 3.36}, {"charges": "+2/+1", "above_valence_band_eV": 1.47, "below_conduction_band_eV": 2.78}, {"charges": "+1/0", "above_valence_band_eV": 1.91, "below_conduction_band_eV": 2.34}, {"charges": "0/-1", "above_valence_band_eV": 3.0, "below_conduction_band_eV": 1.26}, {"charges": "-1/-2", "above_valence_band_eV": 3.74, "below_conduction_band_eV": 0.51}]}, "ground_state": {"method": "r²SCAN", "program": "our DFT code", "energy_above_hull_meV_per_atom": 0, "magnetic_order": "none"}, "notes_on_the_results": {"notes": ["Charges from +4 to −2 were calculated, in a supercell of 56 atoms whose images lie 10.3 Å apart. There, at one mean-value k-point, away from Γ, VASP relaxed 28 defect structures with PBEsol, and then, with r²SCAN, the best at each charge that the defect held. A relaxation stops, often at its first step in the second functional, once it is predicted to gain under 4 meV more in the first or 8 meV in the second, and that gain is counted. One that runs out of steps may have up to 50 meV left. The size correction (after Kumagai and Oba) uses a static permittivity of 7.5 to 8.0 by axis. Of three sites it is on the one that is lowest at a charge of −2, by 0.18 and 0.32 eV in PBEsol. Its other charges were started only there, and on another site its levels may differ.", "VASP then ran HSE06 on seven of the defect's structures and on the perfect cell, with the atoms held. Those are the states that were stable in r²SCAN or might become so, and the hybrid hasn't tested any other charge. The valence-band top is the perfect cell's highest level, moved by r²SCAN's step from its k-point to the true top, and the gap of 4.3 eV is HSE06's by our DFT code.", "As the Fermi level rises through the gap, the defect's charge goes from +4 to +2, then +1, then 0, then −1, then −2. (+4/+2) lies 0.89 eV above the valence-band top and 3.36 eV below the conduction-band bottom. It takes more than one electron at once (negative U), and there the charge +3 lies 0.28 eV higher. (+2/+1) lies 1.47 eV above the valence-band top and 2.78 eV below the conduction-band bottom. (+1/0) lies 1.91 eV above the valence-band top and 2.34 eV below the conduction-band bottom. (0/−1) lies 3.00 eV above the valence-band top and 1.26 eV below the conduction-band bottom. (−1/−2) lies 3.74 eV above the valence-band top and 0.51 eV below the conduction-band bottom.", "Counting from the valence-band top, the study from r²SCAN's energies, in the same gap, has (+4/+2) at 0.88 eV; (+2/+1) at 1.36 eV; (+1/0) at 1.83 eV; (0/−1) at 2.94 eV; (−1/−2) at 3.68 eV.", "At a charge of −2, it has 1 Si at 2.21 Å and 3 Ca at 2.79 to 2.87 Å, where S had 1 Si at 2.14 Å and 3 Ca at 2.84 to 2.87 Å, and lies 0.3 Å off the site. At a charge of −1, with one unpaired electron and 66% of the atoms' spin on one Si, it has 1 Si at 2.27 Å and 3 Ca at 2.86 to 2.94 Å, where S had 1 Si at 2.14 Å and 3 Ca at 2.84 to 2.87 Å. At a charge of 0, with two unpaired electrons and 66% of the atoms' spin on one Si, it has 1 Si at 2.32 Å and 3 Ca at 2.94 to 3.07 Å, where S had 1 Si at 2.14 Å and 3 Ca at 2.84 to 2.87 Å. At a charge of +1, with one unpaired electron and 67% of the atoms' spin on one Si, it has 1 Si at 2.29 Å, 1 S at 2.31 Å and 2 Ca at 2.99 to 3.26 Å, where S had 1 Si at 2.14 Å and 3 Ca at 2.84 to 2.87 Å (of which 1 Ca is now 3.50 Å away), and lies 0.7 Å off the site, and one S atom has moved 0.7 Å towards the defect's site. At a charge of +2, it has 2 S at 2.28 to 2.40 Å, 1 Si at 2.34 Å and 1 Ca at 2.94 Å, where S had 1 Si at 2.14 Å and 3 Ca at 2.84 to 2.87 Å (of which 2 Ca are now 3.91 to 4.30 Å away), and lies 1.5 Å off the site.", "No charge more positive than +4 was calculated, though it may reach one, so a level may be missing. Each charge's spin was chosen at a k-point that splits degenerate levels, and in PBEsol unless another came close there, so a higher one may be the true one. Only the nearest neighbours are listed, so longer bonds may be left out.", "HSE06 often makes so wide a gap too narrow, by a few tenths of an eV or, in the widest, by over 2 eV, so levels may lie further from one edge or both than is given, and one just inside the true gap may be missed.", "The remaining notes are on the crystal's structure and ground state.", "Learned potentials relaxed some other structures of this formula and put them higher, and DFT didn't calculate them, so one may still be lower."], "on_the_method": {"known_error": "This sort of defect wasn't checked systematically, but donors' levels deeper than 0.1 eV were 0.3 eV from measured ones on average, and anion vacancies' 0.5 eV."}}, "run_times": {"this_property": ["Our DFT code, r²SCAN single point (28 atoms, 18 k-points): 15 s on 4 vCPUs (Intel Xeon 6975P-C).", "Our DFT code, HSE06 single point with band energies (28 atoms, 8 k-points, bands at 1 k-point): 2.2 min on 16 vCPUs (AMD EPYC).", "Our DFT code, r²SCAN single point with band energies (28 atoms, 32 k-points, bands at 4 k-points): 11 s on 16 vCPUs (AMD EPYC).", "Our DFT code, r²SCAN DFPT Γ-point phonons, permittivity and Born charges with their ground state (28 atoms, 18 k-points, further k-points of its own for the field's response): 91 s on 16 vCPUs (AMD EPYC).", "pydefect, finite-size charge corrections, 34 runs: 1 to 3 s each on 4 vCPUs, summing to 68 s.", "Its runs, timed or not, include those on the perfect crystal, and the semilocal search for the defect's structures."]}}